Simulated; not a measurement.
{"formula": "La2NiIr4As3", "space_group": "P-4m2", "property": "Mössbauer parameters", "of": {"nucleus": "193Ir"}, "method": {"name": "r²SCAN", "program": "dft", "known_error": "These runs use the DFT code's usual PAW data, as the ground state did."}, "notes": ["The hyperfine field rests on the calculated magnetic order, leaves out its orbital and dipolar parts, which can be as large, and isn't given as a value. It has hardly been tested at this nucleus, and may be several times off.", "Spin–orbit coupling is left out, which can move the gradients at and beside Ir. In our tests it moved some heavy elements' by next to nothing, and Bi's in Bi₂Se₃ by over half.", "The gradients are those of the magnetic state, whose order, uneven filling of the orbitals or slight distortion can give a site a gradient or an asymmetry that the structure's symmetry forbids.", "The remaining notes are on the crystal's structure and ground state.", "r²SCAN can give a metal moments that are too large, or that the real one lacks, and can choose the wrong order."], "caution": "The crystal's structure or ground state is in some doubt; see the notes after the results.", "values": {"sites": {"Ir1": {"isomer_shift_mm_per_s": -1.16, "quadrupole_splitting_mm_per_s": -1.78, "Vzz_1e21_V_per_m2": -11.6, "asymmetry": 0, "Vzz_axis": "along c", "contact_hyperfine_field_T": null}, "Ir2": {"isomer_shift_mm_per_s": -1.25, "quadrupole_splitting_mm_per_s": -1.22, "Vzz_1e21_V_per_m2": -7.9, "asymmetry": 0, "Vzz_axis": "along c", "contact_hyperfine_field_T": null}, "Ir3": {"isomer_shift_mm_per_s": 0.48, "quadrupole_splitting_mm_per_s": 3.31, "Vzz_1e21_V_per_m2": 19.5, "asymmetry": 0.8, "Vzz_axis": "at right angles to c", "contact_hyperfine_field_T": null}}, "mean_isomer_shift_mm_per_s": -0.36}, "structure": {"cell": {"a": 4.231, "c": 10.148}, "sites": [["La", "2g", 0, 0.5, 0.2404], ["Ni", "1a", 0, 0, 0], ["Ir", "1c", 0.5, 0.5, 0.5], ["Ir", "1d", 0, 0, 0.5], ["Ir", "2g", 0, 0.5, 0.8763], ["As", "1b", 0.5, 0.5, 0], ["As", "2g", 0, 0.5, 0.6385]], "relaxed_in": "r²SCAN", "starting_structure": "a calculated one from the Alexandria database"}, "ground_state": {"method": "r²SCAN", "program": "dft", "energy_above_hull_meV_per_atom": 26, "magnetic_order": "antiferromagnetic", "kind_of_order_is_decided_in_this_method": false}, "notes_on_the_results": {"notes": ["The parameters are for atoms at rest. Velocities are for the γ ray of 73 keV. The splitting has the sign of eQVzz, for the ground level's tabulated quadrupole moment Q of +751 mb (Stone, IAEA, INDC(NDS)-0833, 2021). A site's number counts its element's sites in the structure's order.", "At Ir1 the calculation gives a contact hyperfine field of size 0.0 to 6.2 T.", "At Ir2 the calculation gives a contact hyperfine field of size 0.0 to 2.2 T.", "At Ir3 the calculation gives a contact hyperfine field of size 0.5 to 1.5 T.", "By Löwdin's projections in the DFT code, Ir1's d orbitals hold 8.08 electrons, and dxy + dx²−y² − (dxz + dyz)/2 − dz² is −0.19, with z along the axis of Vzz; Ir2's d orbitals hold 8.09 electrons, and dxy + dx²−y² − (dxz + dyz)/2 − dz² is −0.15, with z along the axis of Vzz; Ir3's d orbitals hold 8.12 electrons, and dxy + dx²−y² − (dxz + dyz)/2 − dz² is −0.04, with z along the axis of Vzz. These counts move charge from anions to cations, so they compare only between sites with like neighbours, and to about 0.03 electron. A positive imbalance makes Vzz more positive, but uneven p orbitals, which aren't counted, often outweigh it.", "The isomer shift is against Ir metal, from the density at the nucleus by a straight line that is fitted to the measured shifts of 7 sites. So few sites make the known error itself unsure, and five of them are complex ions, which we calculated in salts of our own choice.", "The remaining notes are on the crystal's structure and ground state.", "The magnetic order is undecided, since the lowest states are too close to rank with confidence."]}, "run_times": {"this_property": ["r²SCAN single point with electric field gradients (40 atoms, 144 k-points, spin-polarised): 11 min on 16 vCPUs (Intel Xeon).", "r²SCAN single point with electric field gradients on a coarser k-mesh as a check (40 atoms, 98 k-points, spin-polarised): 4.0 min on 16 vCPUs (Intel Xeon).", "r²SCAN single point (40 atoms, 144 k-points, spin-polarised): 7.5 min on 16 vCPUs (AMD EPYC).", "Together these used 6.0 vCPU-hours."]}}